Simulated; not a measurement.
{"formula": "Ra2PuS6", "space_group": "P4_2/nmc", "property": "relaxed structure and formation energy", "method": {"name": "r²SCAN+rVV10", "program": "dft", "known_error": "On compounds of Pa to Cm in our tests, with or without rVV10, it missed over 50 measured formation enthalpies by 0.07 to 0.08 eV per atom and 147 volumes by 2.2% on average."}, "notes": ["DFT took every step of the relaxation. No distortion of lower symmetry was looked for, except any that an order of spins or orbitals brings, so the crystal may be unstable against one.", "The values with spin–orbit coupling rest on a further run, with no atom moved and the spins started along c. All the others leave it out. With Pa to Cm we haven't tested the coupling's effect on the formation energy against measurement, and it can differ much between functionals and between programs.", "The hull is built from a list of measured and predicted phases of these elements, in the same method. Most of those were relaxed by a learned potential and then loosely by DFT, which in a few left the potential's cell as it was.", "In our tests the cohesive energies of Th to Cm missed by up to 1 eV per atom.", "The density takes Pu's mass number as 244.", "A label such as S1 counts that element's sites, in the structure's order.", "The formation energy is relative to bcc Ra, distorted δ-Pu (not its usual form, antiferromagnetic in r²SCAN+rVV10, unlike the real metal) and orthorhombic S₈.", "Our list of phases has no other structure of this formula, so none was compared.", "Nearly all the compounds of Ra from which the hull is built are copies of like elements' compounds, so a missing competing phase is likelier than usual.", "A partly filled 5f shell has several states in r²SCAN, and a calculation can end in one that is up to 0.1 eV per atom above the lowest, with another gap and another ranking of the magnetic orders.", "The moments on plutonium are the spins alone, without the orbital moment, which opposes the spin and is usually as large or larger. The real moments on plutonium, and their order, may be quite different, or they may vanish. With five 5f electrons plutonium's real moment is about 1 μB at most, and with six it is zero, so a larger spin here doesn't mean a larger real moment.", "Radium and plutonium have no stable isotopes, so this crystal is radioactive.", "r²SCAN+rVV10 can choose the wrong magnetic order, or give one to a crystal that really has none."], "caution": "Some of these results are doubtful; see the notes after them.", "structure": {"origin_choice": 2, "cell": {"a": 5.511, "c": 15.95}, "sites": [["Ra", "4c", 0.75, 0.25, 0.1171], ["Pu", "2a", 0.75, 0.25, 0.75], ["S", "4d", 0.25, 0.25, 0.2302], ["S", "8g", 0.25, 0.5627, 0.4143]], "relaxed_in": "r²SCAN+rVV10", "before_relaxation": {"source": "a guess, made by putting other elements into another crystal's structure, with its cell estimated from like compounds, by learned potentials and a fit to DFT's volumes", "space_group": "P4_2/nmc", "origin_choice": 2, "cell": {"a": 5.532, "c": 16.194}, "sites": [["Ra", "4c", 0.75, 0.25, 0.1155], ["Pu", "2a", 0.75, 0.25, 0.75], ["S", "4d", 0.25, 0.25, 0.2285], ["S", "8g", 0.25, 0.5606, 0.4162]]}}, "values": {"formation_energy_eV_per_atom": -1.731, "energy_above_hull_meV_per_atom": 0, "cohesive_energy_eV_per_atom": 4.57, "band_gap_eV": 0.72, "gap_is_direct": false, "least_direct_gap_eV": 0.77, "density_g_per_cm3": 6.09, "volume_Å3_per_atom": 26.91, "magnetic_order": "antiferromagnetic", "kind_of_order_is_decided_in_this_method": false, "net_moment_μB_per_formula_unit": 0.0, "formation_energy_with_spin_orbit_eV_per_atom": -1.736, "band_gap_with_spin_orbit_eV": 0.73, "dimensions_of_bonding": 3, "is_polar": false, "nearest_neighbours_Å": {"S–S": 2.06, "Pu–S": 2.77, "Ra–S": 3.29}, "neighbours": {"Ra": "10 S (6 at 3.29, 2 at 3.40 and 2 at 3.68 Å)", "Pu": "8 S (4 at 2.77 and 4 at 2.82 Å)", "S1": "2 Pu at 2.77 Å (167° apart) and 4 Ra (2 at 3.29 and 2 at 3.68 Å)", "S2": "1 S at 2.06 Å, 1 Pu at 2.82 Å and 3 Ra (2 at 3.29 and 1 at 3.40 Å)"}, "lowest_mixture_of_other_formulas": [{"formula": "RaPuS3", "space_group": "Pnma", "share_of_atoms": 0.556, "formation_energy_eV_per_atom": -2.08, "structure_is_by_analogy": true}, {"formula": "RaS3", "space_group": "P-42_1m", "share_of_atoms": 0.444, "formation_energy_eV_per_atom": -1.265, "structure_is_by_analogy": true}], "energy_above_that_mixture_meV_per_atom": -13}, "notes_on_the_results": {"notes": ["A run with spin–orbit coupling can settle in several states, so it was started both afresh and from the saved density of a run without the coupling. The start from the density gives the values with the coupling, since it ended 66 meV per Pu atom below the fresh start, which had a gap of 0.61 eV. These starts can't rule out a still lower state. Each run that read the density was on the DFT code, and its time includes a repeat of the run that saved it.", "Through its 10 S, Ra shares faces with 3 Ra and 4 Pu, edges with 4 Ra and 1 Pu, and corners with 6 Ra. Through its 8 S, Pu shares faces with 8 Ra, edges with 2 Ra, and corners with 4 Pu.", "The relaxed crystal is itself among the listed phases, one built by analogy with a form of Ba₂US₆.", "The magnetic order is undecided, since the lowest states are too close to rank with confidence.", "A distortion to a lower symmetry strains the crystal by up to 0.7% and shifts atoms by up to 0.03 Å, which is averaged out in the structure that is given.", "The band gap is indirect, from Γ to A. The least direct gap lies at a point near k = (0.3, 0.3, 0.43). r²SCAN puts the filled 5f levels of plutonium too high and the empty ones too low, so the real gap may be much wider than r²SCAN's. Here k is in the reciprocal axes of the conventional cell."]}, "run_times": {"relaxation_and_ground_state": ["r²SCAN+rVV10 single point, 3 runs (18 atoms, spin-polarised): from 99 s (36 k-points, light settings) to 2.1 min (16 k-points) on 4 vCPUs (Intel Xeon), summing to 5.8 min.", "r²SCAN+rVV10 single point, 12 runs (spin-polarised): from 30 s (18 atoms, 64 k-points, light settings) to 3.7 min (36 atoms, 18 k-points, light settings) on 16 vCPUs, summing to 19 min.", "r²SCAN+rVV10 relaxation, 4 runs (spin-polarised): from 4.8 min (18 atoms, 100 k-points, 6 steps) to 18 min (36 atoms, 48 k-points, 4 steps) on 16 vCPUs (Intel Xeon), summing to 44 min.", "r²SCAN+rVV10 single point with band energies, 4 runs (18 atoms, spin-polarised): from 2.3 min (32 k-points, bands at 15 k-points) to 3.7 min (100 k-points, bands at 63 k-points) on 16 vCPUs (Intel Xeon), summing to 12 min.", "r²SCAN+rVV10+SOC single point with band energies, 3 runs (18 atoms, 32 k-points): from 6.2 min (bands at 15 k-points) to 39 min (with a search for the band edges over many further k-points) on 16 vCPUs (Intel Xeon), summing to 54 min.", "Together these used 35 vCPU-hours."]}}